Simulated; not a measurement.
{"formula": "Hf4RhCu3", "space_group": "Pmmm", "property": "Bader charges", "method": {"name": "r²SCAN, with Bader's analysis of the density", "program": "our DFT code", "known_error": "In our tests on over 100 crystals, our DFT code's and VASP's mean charges of an element differed by 0.01 e in the median, and by about 0.3 e at most, in perchlorates, where our DFT code's match a calculation with all the electrons."}, "notes": ["Sites are numbered by element in the order of the structure's list, and are given only where an element's atoms differ by 0.05 e or more.", "A Bader charge is not an oxidation state: in a salt it's usually smaller, and in an alloy it also counts how the atoms share the space.", "Our own script averages the atoms' charges, and gives any maximum of the density on a bond between two like atoms of a non-metal or metalloid to those atoms.", "Electrons between the atoms, as in an electride, count as an atom's unless the density has a maximum there.", "The values leave out spin–orbit coupling."], "caution": "The crystal's structure or ground state is in some doubt; see the notes after the results.", "values": {"mean_charges_e": {"Hf": 1.38, "Rh": -1.87, "Cu": -1.22}, "charges_of_unlike_sites_e": {"Hf1": 1.46, "Hf2": 1.3, "Hf3": 1.39, "Cu1": -1.28, "Cu2": -1.19}, "mean_basin_volumes_Å3": {"Hf": 14.8, "Rh": 22.3, "Cu": 17.7}}, "structure": {"cell": {"a": 3.268, "b": 4.544, "c": 9.066}, "sites": [["Hf", "1a", 0, 0, 0], ["Hf", "1c", 0, 0, 0.5], ["Hf", "2r", 0, 0.5, 0.2503], ["Rh", "1f", 0.5, 0.5, 0], ["Cu", "1h", 0.5, 0.5, 0.5], ["Cu", "2s", 0.5, 0, 0.2541]], "relaxed_in": "r²SCAN", "starting_structure": "a calculated one from the Alexandria database"}, "ground_state": {"method": "r²SCAN", "program": "our DFT code", "energy_above_hull_meV_per_atom": 65, "magnetic_order": "antiferromagnetic", "kind_of_order_is_decided_in_this_method": false}, "notes_on_the_results": {"notes": ["The remaining notes are on the crystal's structure and ground state.", "The magnetic order is undecided, since the lowest states are too close to rank with confidence. DFT often gives a metal weak moments that the real one lacks, so this one's may not be real."]}, "run_times": {"this_property": ["Our DFT code, r²SCAN single point with Bader charges (16 atoms, 308 k-points, spin-polarised): 3.6 min on 16 vCPUs (Intel Xeon)."]}}